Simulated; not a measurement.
{"formula": "Ba4SrTe5", "space_group": "I4/mmm", "property": "electric field gradients and quadrupole couplings", "method": {"name": "r²SCAN+rVV10", "program": "dft", "known_error": "In our tests on 74 crystals, 83 quadrupole couplings of various elements lay typically 10% from the measured ones, and within 25% four times in five, though small ones can be far off."}, "notes": ["The gradients are for atoms at rest. Vzz is the tensor's principal value of largest size. A coupling is the size of eQVzz/h, for the isotope's tabulated quadrupole moment Q (Stone, IAEA, INDC(NDS)-0833, 2021). A site's number counts its element's sites in the structure's order.", "Spin–orbit coupling is left out, which can move the gradients at and beside Te. In our tests it moved some heavy elements' by next to nothing, and Bi's in Bi₂Se₃ by over half.", "The remaining notes are on the crystal's structure and ground state.", "The gap in r²SCAN+rVV10 is typically 20 to 30% too narrow, by our tests.", "With spin–orbit coupling a gap in r²SCAN+rVV10 is usually too narrow, so it needn't be nearer the real one than the gap without."], "values": {"sites": {"Ba1": {"Vzz_1e21_V_per_m2": 1.45, "asymmetry": 0.0, "Vzz_axis": "along c (towards a neighbouring Te)", "isotope": "137Ba", "quadrupole_coupling_size_MHz": 8.27, "highest_NQR_line_MHz": 4.13}, "Ba2": {"Vzz_1e21_V_per_m2": -0.3, "asymmetry": 0.0, "Vzz_axis": "along c (towards a neighbouring Te)", "isotope": "137Ba", "quadrupole_coupling_size_MHz": 1.69, "highest_NQR_line_MHz": 0.843}, "Sr": {"Vzz_1e21_V_per_m2": -1.78, "asymmetry": 0.0, "isotope": "87Sr", "quadrupole_coupling_size_MHz": 13.1, "highest_NQR_line_MHz": 2.19}, "Te1": {"Vzz_1e21_V_per_m2": -8.43, "asymmetry": 0.0}, "Te2": {"Vzz_1e21_V_per_m2": 3.25, "asymmetry": 0.0}, "Te3": {"Vzz_1e21_V_per_m2": 0.75, "asymmetry": 0.0}}}, "structure": {"cell": {"a": 4.92, "c": 34.728}, "sites": [["Ba", "4e", 0, 0, 0.199], ["Ba", "4e", 0, 0, 0.4013], ["Sr", "2a", 0, 0, 0], ["Te", "2b", 0, 0, 0.5], ["Te", "4e", 0, 0, 0.0973], ["Te", "4e", 0, 0, 0.3001]], "relaxed_in": "r²SCAN+rVV10", "starting_structure": "a calculated one from the Alexandria database"}, "ground_state": {"method": "r²SCAN+rVV10", "program": "dft", "energy_above_hull_meV_per_atom": 11, "magnetic_order": "none"}, "notes_on_the_results": {"notes": ["The remaining notes are on the crystal's structure and ground state.", "Another structure of this formula, one built by analogy with a form of Ba₄CaTe₅, in space group R-3m, lies 6 meV per atom below the crystal."]}, "run_times": {"this_property": ["r²SCAN+rVV10 single point with electric field gradients (10 atoms, 128 k-points): 27 s on 4 vCPUs (AMD EPYC)."]}}